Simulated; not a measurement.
{"formula": "Ca2Pd3AuIn2", "space_group": "P3m1", "property": "relaxed structure and formation energy", "method": {"name": "r²SCAN", "program": "dft", "known_error": "On alloys and other crystals with few anions or none in our tests, it missed measured formation enthalpies by 0.05 eV per atom and volumes by 1.5% on average. Its competing phases and elements may have used any of our builds. Put on one zero, their energies agreed within 0.13 meV per atom in nine of ten, but about one magnetic run in fifty ended in another state."}, "notes": ["A learned potential took the relaxation's first steps, and DFT finished it. No distortion of lower symmetry was looked for, except any that an order of spins or orbitals brings, so the crystal may be unstable against one.", "The values with spin–orbit coupling rest on a further run, with no atom moved. All the others leave it out.", "The hull is built from a list of measured and predicted phases of these elements, in the same method. Most of those were relaxed by a learned potential and then loosely by DFT, which in a few left the potential's cell as it was.", "In our tests the cohesive energies of 22 transition metals missed by 0.4 eV per atom on average, and a compound carries its elements' errors in proportion.", "The states at the Fermi level are averaged over about 0.1 eV.", "A label such as Ca1 counts that element's sites, in the structure's order.", "Our list of phases has no other structure of this formula, so none was compared."], "structure": {"cell": {"a": 4.62, "c": 9.059}, "sites": [["Ca", "1a", 0, 0, 0], ["Ca", "1b", "1/3", "2/3", 0.4947], ["Pd", "1a", 0, 0, 0.3274], ["Pd", "1a", 0, 0, 0.6617], ["Pd", "1b", "1/3", "2/3", 0.1679], ["Au", "1b", "1/3", "2/3", 0.8384], ["In", "1c", "2/3", "1/3", 0.2492], ["In", "1c", "2/3", "1/3", 0.7321]], "relaxed_in": "r²SCAN", "before_relaxation": {"source": "a calculated one from the Open Quantum Materials Database", "space_group": "P3m1", "cell": {"a": 4.654, "c": 9.08}, "sites": [["Ca", "1a", 0, 0, 0], ["Ca", "1b", "1/3", "2/3", 0.4945], ["Pd", "1a", 0, 0, 0.3284], ["Pd", "1a", 0, 0, 0.6601], ["Pd", "1b", "1/3", "2/3", 0.1665], ["Au", "1b", "1/3", "2/3", 0.8403], ["In", "1c", "2/3", "1/3", 0.2479], ["In", "1c", "2/3", "1/3", 0.7314]]}}, "values": {"formation_energy_eV_per_atom": -0.714, "energy_above_hull_meV_per_atom": 35, "cohesive_energy_eV_per_atom": 3.8, "band_gap_eV": 0.0, "states_at_fermi_level_per_eV_per_atom": 0.44, "unenhanced_sommerfeld_coefficient_mJ_per_K2_per_mol_of_atoms": 1.03, "density_g_per_cm3": 8.19, "volume_Å3_per_atom": 20.94, "magnetic_order": "none", "formation_energy_with_spin_orbit_eV_per_atom": -0.715, "band_gap_with_spin_orbit_eV": 0.0, "states_at_fermi_level_with_spin_orbit_per_eV_per_atom": 0.43, "dimensions_of_bonding": 3, "is_polar": true, "nearest_neighbours_Å": {"Pd–In": 2.74, "Au–In": 2.84, "Ca–Pd": 2.96}, "neighbours": {"Ca1": "5 Pd (1 at 2.97, 1 at 3.06 and 3 at 3.07 Å), 3 Au at 3.04 Å and 6 In (3 at 3.49 and 3 at 3.61 Å)", "Ca2": "7 Pd (1 at 2.96 and 6 at 3.07 Å), 1 Au at 3.11 Å and 6 In (3 at 3.43 and 3 at 3.47 Å)", "Pd1": "3 In at 2.76 Å, 4 Ca (1 at 2.97 and 3 at 3.07 Å) and 4 Pd at 3.03 Å", "Pd2": "3 In at 2.74 Å, 1 Pd at 3.03 Å, 4 Ca (1 at 3.06 and 3 at 3.07 Å) and 3 Au at 3.11 Å", "Pd3": "3 In at 2.77 Å, 4 Ca (1 at 2.96 and 3 at 3.07 Å), 1 Au at 2.98 Å and 3 Pd at 3.03 Å", "Au": "3 In at 2.84 Å, 4 Pd (1 at 2.98 and 3 at 3.11 Å) and 4 Ca (3 at 3.04 and 1 at 3.11 Å)", "In1": "6 Pd (3 at 2.76 and 3 at 2.77 Å) and 6 Ca (3 at 3.47 and 3 at 3.49 Å)", "In2": "3 Pd at 2.74 Å, 3 Au at 2.84 Å and 6 Ca (3 at 3.43 and 3 at 3.61 Å)"}, "lowest_mixture_of_other_formulas": [{"formula": "CaPd3In2", "space_group": "P6mm", "share_of_atoms": 0.75, "formation_energy_eV_per_atom": -0.715, "structure_is_from": "our own calculations"}, {"formula": "CaAu", "space_group": "P2_1/m", "share_of_atoms": 0.25, "formation_energy_eV_per_atom": -0.853, "structure_is_by_analogy": true}], "energy_above_that_mixture_meV_per_atom": 35}, "notes_on_the_results": {"notes": ["The formation energy is relative to fcc Ca, fcc Pd (ferromagnetic in r²SCAN, unlike the real metal; the moments lower that metal by about 10 meV per Pd atom), fcc Au and tetragonal In.", "No lower state came from starting with parallel spins."]}, "run_times": {"relaxation_and_ground_state": ["The learned potential PET-MAD, first guess at the structure, which DFT may not use (8 atoms): 10 s on 4 vCPUs (AMD EPYC).", "r²SCAN single point, 5 runs (8 atoms): from 10 s (243 k-points, light settings) to 21 s (576 k-points) on 4 vCPUs (AMD EPYC), summing to 86 s.", "r²SCAN relaxation (8 atoms, 243 k-points, 6 steps): 30 s on 4 vCPUs (AMD EPYC).", "r²SCAN single point with band energies (8 atoms, 375 k-points, bands at 161 k-points): 21 s on 16 vCPUs (AMD EPYC).", "r²SCAN single point with density of states (8 atoms, 196 k-points, 1,568-point k-mesh for the density of states): 12 s on 16 vCPUs (AMD EPYC).", "r²SCAN+SOC single point with density of states (8 atoms, 196 k-points, 1,568-point k-mesh for the density of states): 38 s on 16 vCPUs (AMD EPYC).", "Together these used 27 vCPU-minutes."]}}